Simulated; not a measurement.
{"formula": "AlSiO3", "space_group": "P-31m", "property": "lattice thermal conductivity", "of": {"temperature_K": 600}, "method": {"name": "the phonons' Boltzmann equation with three-phonon, four-phonon and isotope scattering, and wave-like tunnelling between branches, on forces from r²SCAN", "program": "The DFT code, phono3py 4.13 and FourPhonon 1.3, with our own scripts for the force constants", "known_error": "In our test of r²SCAN near 300 K on 44 crystals that are bonded in three dimensions, it lay typically 13% above single crystals' measured values and 50% above polycrystals', and one in ten was off by a factor of 2."}, "notes": ["The crystal is taken as perfectly ordered, and any mixing of its elements on one kind of site, as in a solid solution, would usually lower the conductivity, and greatly if their masses differ widely.", "The conductivity is a mean over directions, for the perfect lattice as it is at 0 K, whether or not that survives to this temperature.", "The force constants were fitted to the forces in 96 randomly displaced supercells, with Born charges found by perturbation theory with r²SCAN.", "The strongest bonds set the cubic forces' share, which says little of a loosely held atom.", "The carriers' medians are weighted by the heat that each mode carries, and that of the free path needn't be the product of the other two. These medians follow whichever modes still carry the heat, so more scattering can raise them.", "Branches are counted from the lowest at each wavevector.", "The phonons' mesh has 1,089 wavevectors, and a listed mode's share of the heat is that of all its equivalent wavevectors together. The modes nearest Γ also stand for the longer waves that the mesh misses, so their shares, and those of the lowest frequencies, depend on the mesh.", "Tunnelling between branches is in the conductivity, and is left out of the shares of the heat and of the medians.", "The grains' walls are taken to scatter every phonon. The values by axis within one grain have the bulk crystal's tunnelling.", "Wavevectors q are in the reciprocal axes of the conventional cell.", "The remaining notes are on the crystal's structure and ground state.", "The gap in r²SCAN is typically 20 to 30% too narrow, by our tests."], "structure": {"cell": {"a": 4.712, "c": 5.587}, "sites": [["Al", "2c", "1/3", "2/3", 0], ["Si", "2e", 0, 0, 0.292], ["O", "6k", 0.33, 0, 0.1871]], "relaxed_in": "r²SCAN", "starting_structure": "a calculated one from the Alexandria database"}, "values": {"conductivity_W_per_m_K": 24, "conductivity_by_axis_W_per_m_K": {"a": 28, "b": 28, "c": 18}, "isotopically_pure_conductivity_W_per_m_K": 24, "conductivity_in_100_nm_grains_W_per_m_K": 15, "conductivity_by_axis_within_one_100_nm_grain_W_per_m_K": {"a": 19, "b": 19, "c": 7.7}, "frequency_below_which_heat_is_carried_in_100_nm_grains_cm-1": {"50%": 175, "90%": 413}, "percent_of_heat_by_the_lowest_three_branches_in_100_nm_grains": 70, "lattice_thermal_diffusivity_mm2_per_s": 7.3, "isochoric_heat_capacity_MJ_per_m3_K": 3.34, "heat_carriers": {"median_free_path_nm": 42, "median_speed_km_per_s": 5.8, "median_lifetime_ps": 6.7, "percent_of_heat_capacity_that_carries_half_the_heat": 1.2}, "frequency_below_which_heat_is_carried_cm-1": {"50%": 126, "90%": 355}, "percent_of_heat_by_frequency_cm-1": {"0 to 50": 6, "50 to 100": 34, "100 to 150": 18, "150 to 200": 13, "200 to 250": 10, "250 to 300": 6, "300 to 350": 3, "350 to 400": 4, "400 to 450": 2, "450 to 500": 2, "over 500": 4}, "percent_of_heat_by_branch": {"1": 24, "2": 30, "3": 27, "4": 4, "5": 1, "6": 1, "7 to 30": 13}, "modes_that_carry_the_most_heat": [{"branch": 2, "at": "q = (1/11, 0, 1/9)", "equivalent_wavevectors": 12, "frequency_cm-1": 58, "speed_km_per_s": 6.0, "lifetime_ps": 58, "percent_of_heat": 5.9}, {"branch": 3, "at": "q = (1/11, 0, 1/9)", "equivalent_wavevectors": 12, "frequency_cm-1": 92, "speed_km_per_s": 9.7, "lifetime_ps": 18, "percent_of_heat": 4.8}, {"branch": 3, "at": "q = (1/11, 0, 0)", "equivalent_wavevectors": 6, "frequency_cm-1": 81, "speed_km_per_s": 11, "lifetime_ps": 19, "percent_of_heat": 3.7}, {"branch": 3, "at": "q = (0, 0, 1/9)", "equivalent_wavevectors": 2, "frequency_cm-1": 59, "speed_km_per_s": 8.7, "lifetime_ps": 82, "percent_of_heat": 3.3}, {"branch": 1, "at": "q = (1/11, 0, 1/9)", "equivalent_wavevectors": 12, "frequency_cm-1": 56, "speed_km_per_s": 6.6, "lifetime_ps": 22, "percent_of_heat": 2.7}, {"branch": 1, "at": "q = (1/11, 0, 0)", "equivalent_wavevectors": 6, "frequency_cm-1": 32, "speed_km_per_s": 4.5, "lifetime_ps": 79, "percent_of_heat": 2.7}, {"branch": 2, "at": "q = (1/11, 0, 0)", "equivalent_wavevectors": 6, "frequency_cm-1": 51, "speed_km_per_s": 6.8, "lifetime_ps": 31, "percent_of_heat": 2.5}, {"branch": 2, "at": "q = (1/11, 0, 2/9)", "equivalent_wavevectors": 12, "frequency_cm-1": 88, "speed_km_per_s": 6.2, "lifetime_ps": 23, "percent_of_heat": 2.0}], "heat_capacity_weighted_anharmonic_linewidth_percent_of_frequency": 1.4, "cubic_forces_at_classical_thermal_displacements_percent_of_harmonic": 17, "four_phonon_percent_of_heat_carrying_phonons_scattering": 4, "tunnelling_percent_of_conductivity": 3}, "ground_state": {"method": "r²SCAN", "program": "dft", "energy_above_hull_meV_per_atom": 82, "magnetic_order": "none"}, "notes_on_the_results": {"notes": ["The conductivity would be 5% higher without four-phonon scattering, and 1% lower in the relaxation-time approximation.", "Our own correction for the longest sound waves, which phono3py's mesh samples poorly, gives 11% of the conductivity.", "Tunnelling isn't calculated again for the mean values without four-phonon scattering, with one isotope of each element and in grains, but is held at 0.80 W/(m K).", "By the fitted force constants, the lowest optical mode at Γ is 275 cm⁻¹, moving the atoms mostly along c, with 91% of its kinetic energy on Al; and the lowest mode of the waves that double the cell, at A, is 86 cm⁻¹, moving the atoms mostly perpendicular to c, with 50% of its kinetic energy on O, 28% on Al and 22% on Si.", "A separate calculation of its harmonic spectrum, by frozen waves, found no imaginary mode at its own wavevectors."]}, "run_times": {"this_property": ["Drawing of randomly displaced supercells: 1 s on 4 vCPUs (Intel Xeon).", "r²SCAN single point, 100 runs: from 5 s (40 atoms, 6 k-points) to 47 s (50 atoms, 6 k-points) on 4 vCPUs, summing to 20 min.", "r²SCAN DFPT permittivity and Born charges with their ground state (10 atoms, 100 k-points, further k-points of its own for the field's response): 8 s on 4 vCPUs (Intel Xeon Platinum 8488C).", "phono3py and FourPhonon, phonon Boltzmann transport with three-phonon scattering and randomly sampled four-phonon processes, after a fit of force constants to given forces (10 atoms, 1,089 three-phonon q-points): 5.0 min on 16 vCPUs (Intel Xeon).", "Together these used 2.7 vCPU-hours."]}}